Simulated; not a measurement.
{"formula": "W2Mo5Cr", "space_group": "P2/m", "property": "relaxed structure and formation energy", "method": {"name": "r²SCAN", "program": "dft", "known_error": "On magnetic metals in our tests, it missed measured formation enthalpies by 0.08 eV per atom and volumes by 2% on average. Its competing phases and elements may have used any of our builds. Put on one zero, their energies agreed within 0.13 meV per atom in nine of ten, but about one magnetic run in fifty ended in another state."}, "notes": ["A learned potential took the relaxation's first steps, and DFT finished it. No distortion of lower symmetry was looked for, except any that an order of spins or orbitals brings, so the crystal may be unstable against one.", "The values with spin–orbit coupling rest on a further run, with no atom moved and the spins started along c. All the others leave it out.", "The hull is built from a list of measured and predicted phases of these elements, in the same method. Most of those were relaxed by a learned potential and then loosely by DFT, which in a few left the potential's cell as it was.", "In our tests the cohesive energies of 22 transition metals missed by 0.4 eV per atom on average, and a compound carries its elements' errors in proportion.", "The states at the Fermi level are averaged over about 0.1 eV.", "A label such as W1 counts that element's sites, in the structure's order.", "The formation energy is relative to bcc W, bcc Mo and antiferromagnetic bcc Cr.", "Our list of phases has no other structure of this formula, so none was compared.", "r²SCAN puts the magnetic metals Cr, Fe and Co too low in energy beside many of their compounds, so one that has been made can seem unstable, most of all where that element is among its competing phases. In our tests, the formation energies of CoSb, Co₂P, Zr₂Co, HfCo₂, FeGe, FeSi and Cr₃Si lay about 0.1 to 0.2 eV per atom above measured ones, but those of Pt's alloys with Cr or Fe (CrPt₃, FePt, FePt₃ and Fe₃Pt) lay about as far below.", "r²SCAN can give a metal moments that are too large, or that the real one lacks, and can choose the wrong order."], "values": {"formation_energy_eV_per_atom": 0.069, "energy_above_hull_meV_per_atom": 72, "cohesive_energy_eV_per_atom": 5.88, "band_gap_eV": 0.0, "states_at_fermi_level_per_eV_per_atom": 0.43, "unenhanced_sommerfeld_coefficient_mJ_per_K2_per_mol_of_atoms": 1.02, "density_g_per_cm3": 12.2, "volume_Å3_per_atom": 15.3, "magnetic_order": "ferrimagnetic", "kind_of_order_is_decided_in_this_method": true, "net_moment_μB_per_formula_unit": 0.0, "formation_energy_with_spin_orbit_eV_per_atom": 0.073, "band_gap_with_spin_orbit_eV": 0.0, "states_at_fermi_level_with_spin_orbit_per_eV_per_atom": 0.43, "dimensions_of_bonding": 3, "is_polar": false, "nearest_neighbours_Å": {"W–Mo": 2.68, "Mo–Mo": 2.69, "Mo–Cr": 2.7, "W–Cr": 2.7}, "neighbours": {"W1": "10 Mo (8 at 2.68 to 2.75 and 2 at 3.15 Å), 2 Cr at 3.11 Å and 2 W at 3.13 and 3.14 Å", "W2": "10 Mo (6 at 2.68 to 2.74 and 4 at 3.12 to 3.13 Å), 2 Cr at 2.70 Å and 2 W at 3.09 and 3.14 Å", "Mo1": "8 Mo (2 at 2.70, 4 at 2.71 and 2 at 3.14 Å), 2 Cr at 2.71 Å and 4 W at 3.13 Å", "Mo2 and Mo4": "8 Mo (2 at 2.70 to 2.71 and 6 at 3.11 to 3.14 Å), 4 W at 2.68 to 2.74 Å and 2 Cr at 2.70 to 2.71 Å", "Mo3": "4 W (2 at 2.68, 1 at 2.74 and 1 at 2.75 Å), 8 Mo (4 at 2.71 to 2.72 and 4 at 3.12 to 3.14 Å) and 2 Cr at 3.11 Å", "Mo5": "8 Mo (3 at 2.69 to 2.73 and 5 at 3.13 to 3.14 Å), 4 W (2 at 2.71 and 2 at 2.72 Å) and 2 Cr at 2.72 and 3.11 Å", "Mo6": "8 Mo (7 at 2.69 to 2.73 and 1 at 3.14 Å), 2 Cr at 2.71 and 3.11 Å and 4 W (2 at 3.12 and 2 at 3.15 Å)", "Cr1": "4 W at 2.70 Å and 10 Mo (4 at 2.71 and 6 at 3.11 Å)", "Cr2": "10 Mo (8 at 2.70 to 2.72 and 2 at 3.11 Å) and 4 W at 3.11 Å"}, "lowest_mixture_of_other_formulas": [{"formula": "WMo", "space_group": "Pm-3m", "share_of_atoms": 0.5, "formation_energy_eV_per_atom": -0.008, "structure_is_from": "OQMD"}, {"formula": "Mo", "share_of_atoms": 0.375}, {"formula": "Cr", "share_of_atoms": 0.125}], "energy_above_that_mixture_meV_per_atom": 72}, "structure": {"cell": {"a": 5.423, "b": 4.422, "c": 10.369, "beta": 99.99}, "sites": [["W", "2m", 0.1294, 0, 0.3764], ["W", "2m", 0.3768, 0, 0.1236], ["Mo", "1b", 0, 0.5, 0], ["Mo", "1f", 0, 0.5, 0.5], ["Mo", "2m", 0.1285, 0, 0.8764], ["Mo", "2m", 0.376, 0, 0.6247], ["Mo", "2n", 0.2514, 0.5, 0.2488], ["Mo", "2n", 0.2517, 0.5, 0.7493], ["Cr", "1e", 0.5, 0.5, 0], ["Cr", "1h", 0.5, 0.5, 0.5]], "relaxed_in": "r²SCAN", "before_relaxation": {"source": "a calculated one from the Alexandria database", "space_group": "P2/m", "cell": {"a": 5.426, "b": 4.434, "c": 10.454, "beta": 99.73}, "sites": [["W", "2m", 0.1274, 0, 0.3758], ["W", "2m", 0.3769, 0, 0.1228], ["Mo", "1b", 0, 0.5, 0], ["Mo", "1f", 0, 0.5, 0.5], ["Mo", "2m", 0.1269, 0, 0.8758], ["Mo", "2m", 0.3763, 0, 0.6233], ["Mo", "2n", 0.2525, 0.5, 0.2506], ["Mo", "2n", 0.2524, 0.5, 0.7508], ["Cr", "1e", 0.5, 0.5, 0], ["Cr", "1h", 0.5, 0.5, 0.5]]}}, "run_times": {"relaxation_and_ground_state": ["The learned potential PET-OMat, first guess at the structure, which DFT may not use (16 atoms): 14 s on 4 vCPUs (AMD EPYC).", "r²SCAN single point, with its SCF unconverged (16 atoms, 50 k-points, spin-polarised): 5.5 min on 4 vCPUs (Intel Xeon).", "r²SCAN single point, 5 runs (spin-polarised): from 26 s (16 atoms, 120 k-points, light settings) to 11 min (32 atoms, 72 k-points, light settings) on 16 vCPUs, summing to 14 min.", "r²SCAN relaxation, 4 runs (16 atoms): from 15 s (168 k-points, 5 steps) to 63 s (360 k-points, spin-polarised, 5 steps) on 16 vCPUs (AMD EPYC), summing to 2.6 min.", "r²SCAN single point (16 atoms, 144 k-points, light settings): 14 s on 4 vCPUs (Intel Xeon).", "r²SCAN single point, 21 runs (spin-polarised): from 12 s (16 atoms, 144 k-points, light settings) to 2.9 min (32 atoms, 72 k-points, light settings) on 16 vCPUs, summing to 18 min.", "r²SCAN relaxation, with its SCF unconverged (16 atoms, 144 k-points, spin-polarised, 1 step): 5.1 min on 16 vCPUs (AMD EPYC).", "r²SCAN relaxation (16 atoms, 144 k-points, spin-polarised, 9 steps): 25 min on 16 vCPUs (AMD EPYC).", "r²SCAN single point with band energies (16 atoms, 360 k-points, bands at 274 k-points, spin-polarised): 60 s on 16 vCPUs (AMD EPYC).", "r²SCAN single point with density of states (16 atoms, 105 k-points, 840-point k-mesh for the density of states, spin-polarised): 23 s on 16 vCPUs (AMD EPYC).", "r²SCAN+SOC single point with density of states (16 atoms, 105 k-points, 840-point k-mesh for the density of states): 1.9 min on 16 vCPUs (AMD EPYC).", "Together these used 18 vCPU-hours."]}}